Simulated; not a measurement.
{"property": "capture of carriers at a defect's level", "host": "zinc-blende CdTe", "formula": "CdTe", "space_group": "F-43m", "defect": "Pb on a site of Cd", "symbol": "Pb_Cd", "level": "(+2/+1)", "series": ["Capture at the levels of Pb_Cd in zinc-blende CdTe", "Capture at the (+2/+1) level of Pb_Cd in zinc-blende CdTe, alone and with a neighbouring defect", "Capture at the (+2/+1) level of defects on a site of Cd in zinc-blende CdTe", "Capture at the (+2/+1) level of Pb on a cation's site, in several hosts"], "method": "Every value is calculated by DFT, and not measured, in our plane-wave PAW DFT code. Each is under its method's name: the screened hybrid HSE06; DD-r²SCAN, which is r²SCAN with a share of 1/ε∞ = 0.133 of unscreened exact exchange; the middle-range hybrid HISS; or plain r²SCAN, whose gap is too narrow. The cell has 216 sites, on r²SCAN's lattice, with one mean-value k-point and smooth cutoffs centred on 330 eV (HSE06 and HISS) and 540 eV (DD-r²SCAN and r²SCAN). The defect's runs and the band edges take large frozen cores for Cd and Te. Each charge's start came from a search of many sites, shapes and spins in r²SCAN and HSE06. HSE06 relaxed those starts. To find two states that a downhill path joins, one charge's structure is then given the other charge and relaxed. Each method relaxed both states at those spins, and followed each along the line through the minima, with closed shells kept unpolarised. Lower electronic states were searched for at both minima's structures, and not at the other points. The points take a looser SCF tolerance than the default, which moved a test's energy by under 0.2 meV. Where the carrier leaves its orbital on the defect, the difference of the two curves is extended as a straight line. Levels have Kumagai and Oba's correction (Phys. Rev. B 89, 195205), and count from that method's own band edges. The ions beyond the cell are added, as a second vibration that a point charge displaces, to the relaxation energies, Huang–Rhys factors, light, barriers and cross-sections. Cross-sections follow Alkauskas, Yan and Van de Walle (Phys. Rev. B 90, 075202), on each method's anharmonic curves. All take HSE06's electron–phonon coupling with the bands within 26 meV of the edge, uncorrected for the cell's charge, and a point charge's Sommerfeld factor at HSE06's harmonic mean mass. That analysis is by our own code. There is no spin–orbit coupling, dispersion term, vibrational entropy or narrowing of the gap by vibrations.", "lab_check": {"result": "This kind missed most of the marks that were set before it was compared with measurements. Only its levels passed. The figures are HSE06's, mostly for Si, Ge and GaN, and no gate oxide or silicon nitride was checked.", "levels": "Passed in HSE06 and DD-r²SCAN, and missed in the other two. 55 of 57 were found, and missed by 0.13 eV on average (10% of the gap), and by up to 0.67. DD-r²SCAN's missed by 0.13, HISS's by 0.18 and r²SCAN's by 0.28. Differences within a host missed by 0.14 eV, which is 90% of their mean size, though those over 0.2 eV had the right sign in 93% of pairs. The only three in oxides (Ga₂O₃ and ZnO) were all about 0.4 eV too shallow (34 to 71% of their depth). HSE06's gaps of GaN and AlN are 8% too narrow, and the other hybrids' 5 to 16% too wide. Oxides' gaps may be further off.", "relaxation_energies": "Missed. 20 were too large by 0.17 eV on average (53% of the measured mean), as an offset and not a factor, and the other hybrids' were larger still. In GaN about 0.07 eV of that comes from how the measured ones are defined. Changes within a host were good to 28%, and those over 0.1 eV had the right sign in 96% of pairs. Ten phonon energies were 37% too low, largely as they leave out the ions beyond the cell.", "light": "Missed. All 16 energies were too low, by 0.45 eV on average (17%; DD-r²SCAN's missed by 12% and HISS's by 11%) and by up to 1.3 in ZnO, though changes over 0.2 eV within a host all had the right sign. Ten widths in GaN were within 11% on average, but their order was unreliable.", "cross_sections": "Missed badly. 30 of 44 got a value. The 16 that release under three times their relaxation energy were off by a median factor of 10, and by up to 10⁵. The other 14 were off by a median factor of about 6,000, and by up to 10¹⁰ or more, nearly all too low, as were all 7 at attractive centres.", "barriers": "Missed. The cross-sections' own had a value for only 11, which missed by 0.02 eV on average, or as much as their size. Of the 16 classical barriers on the curves, 8 were under 0.1 eV, and the rest were 0.12 to 2.3 eV. So a high barrier or a small cross-section here doesn't show that the real capture is slow."}, "known_error": "A random sample, of 69 levels of 25 defects, was repeated in HSE06 in a cell about twice as large, at one k-point. In gaps over 2 eV the levels moved by 0.3% of the gap on average, the relaxation energies by 1.5% of their mean and the barriers by 5% of theirs. In narrower gaps those were 1.3%, 7% and 27%, the last mostly in a few cases. Cross-sections typically moved under twofold, but at worst by over 10⁵ (in Ge). By the later, fuller set of those repeats, about one in nine distances between the minima, and one in seven Huang–Rhys factors, moved by 10% or more. Searching 26 crossings in all coordinates changed their barriers by about 20% of their mean, and lowered 5 by over 0.1 eV. In a small cell, VASP's HSE06 repeated 172 sums of the two relaxation energies to 0.3% of their mean in the wider gaps, and to 0.5% in the narrower. In one more it ended in another electronic state, and was 55% higher. A barrier that rests on an extended curve is rough. Searching 47 defects again, with three times the random moves, found a state that was over 0.1 eV lower at 5 of their 154 stable charges (3%), all in oxides.", "definitions": "Q is the mass-weighted distance along the straight line from the higher charge's minimum (x = 0) to the lower's (x = 1). A charge's relaxation energy is its energy at the other's structure above its own minimum. Its phonon energy is from the cell's curvature along Q about that minimum, and its Huang–Rhys factor counts the phonons in its relaxation. A barrier on the curves is the least classical energy at which the two states meet, with the carrier at its band's edge. Tunnelling or a crossing off the line can make a real activation energy far lower, and a repulsive centre's field adds to it. Marcus's is (released − λ)²/4λ, for the mean relaxation energy λ, where the two are within twofold. A capture is inverted if it releases more than the final charge's relaxation energy. Light's energies are vertical ones, between the level and that band's edge. They're given where they lie in the gap and both charges keep the carrier on the defect, and don't show that it glows. A width is at half height, for a Gaussian. It takes one vibration along the line for all those in the cell, and so is narrower than they would give wherever soft and stiff ones both take part. A cross-section is for direct capture by many phonons alone, into one final structure, and is the coefficient over √(3kT/m), with the density-of-states mass. It leaves out capture through excited or hydrogen-like states, other vibrations, Auger capture and light, so a real one can be far larger. The carrier is taken to be in its band, though many oxides trap holes by themselves. A host's atom between the sites, with an empty site beside it, has sometimes just swung aside by about 1 Å, with its bonds whole. A small v is a vacancy.", "notes_with_values_in_HSE06_unless_they_name_another_method": ["Some of these results are doubtful; see the notes after them."], "band_gap_eV": {"HSE06": 1.51, "DD-r²SCAN": 1.8, "HISS": 1.85, "r²SCAN": 1.17}, "level_above_valence_band_eV": {"HSE06": 0.07, "DD-r²SCAN": 0.11, "HISS": 0.2, "r²SCAN": -0.18}, "distance_between_the_minima_u½Å": {"HSE06": 3.49, "DD-r²SCAN": 3.5, "HISS": 3.69, "r²SCAN": 3.1}, "longest_move_of_an_atom_Å": {"HSE06": 0.12, "DD-r²SCAN": 0.12, "HISS": 0.13, "r²SCAN": 0.1}, "part_of_each_relaxation_energy_from_ions_beyond_the_cell_eV": 0.04, "states": [{"charge": 2, "net_spin_μB": 0, "structure_in_HSE06": "One Pb lies on a 4-fold site of Cd, with 4 Te at 2.89 Å.", "relaxation_energy_eV": {"HSE06": 0.24, "DD-r²SCAN": 0.24, "HISS": 0.29, "r²SCAN": 0.16}, "phonon_energy_meV": {"HSE06": 12, "DD-r²SCAN": 12, "HISS": 13, "r²SCAN": 11}, "Huang_Rhys_factor": {"HSE06": 18.0, "DD-r²SCAN": 18.0, "HISS": 21.0, "r²SCAN": 13.0}}, {"charge": 1, "net_spin_μB": 1, "structure_in_HSE06": "One Pb lies on a 4-fold site of Cd, with 4 Te at 3.00 Å.", "relaxation_energy_eV": {"HSE06": 0.29, "DD-r²SCAN": 0.29, "HISS": 0.34, "r²SCAN": 0.22}, "phonon_energy_meV": {"HSE06": 13, "DD-r²SCAN": 13, "HISS": 13, "r²SCAN": 12}, "Huang_Rhys_factor": {"HSE06": 22.0, "DD-r²SCAN": 22.0, "HISS": 25.0, "r²SCAN": 17.0}}], "electron_capture": {"reaction": "Pb_Cd(+2) + e⁻ → Pb_Cd(+1)", "centre": "attractive", "energy_released_eV": {"HSE06": 1.45, "DD-r²SCAN": 1.69, "HISS": 1.65, "r²SCAN": 1.35}, "barrier_rests_on_an_extended_curve_in": "HSE06, DD-r²SCAN, HISS and r²SCAN", "barrier_on_the_curves_eV": {"HSE06": 0.96, "DD-r²SCAN": 1.34, "HISS": 1.11, "r²SCAN": 1.03}, "Marcus's_barrier_eV": {"HSE06": 1.31, "DD-r²SCAN": 1.89, "HISS": 1.42, "r²SCAN": 1.8}, "emitted_light_eV": {"HSE06": 1.16, "DD-r²SCAN": 1.39, "HISS": 1.31, "r²SCAN": 1.13}, "its_width_at_0_K_eV": {"HSE06": 0.16, "DD-r²SCAN": 0.16, "HISS": 0.17, "r²SCAN": 0.14}, "doubts_on_the_cross_section": "In HSE06 the capture releases over three times its relaxation energy, where one vibration gives far too little, and other routes usually take over. An attractive centre often captures much faster through its hydrogen-like states.", "direct_multiphonon_cross_section_at_300_K_cm²": {"HSE06": "under 1e-24", "DD-r²SCAN": "under 1e-24", "HISS": "under 1e-24", "r²SCAN": "under 1e-24"}, "in_HSE06": {"coupling_eV_per_u½Å": 0.018, "coupling_taken_at": "Pb_Cd(+1)", "Sommerfeld_factor_at_300_K": 9.5}}, "hole_capture": {"reaction": "Pb_Cd(+1) + h⁺ → Pb_Cd(+2)", "centre": "repulsive", "energy_released_eV": {"HSE06": 0.07, "DD-r²SCAN": 0.11, "HISS": 0.2, "r²SCAN": -0.18}, "barrier_on_the_curves_eV": {"HSE06": 0.04, "DD-r²SCAN": 0.02, "HISS": 0.01, "r²SCAN": 0.18}, "Marcus's_barrier_eV": {"HSE06": 0.04, "DD-r²SCAN": 0.02, "HISS": 0.01, "r²SCAN": 0.18}, "absorbed_light_that_frees_the_carrier_eV": {"HSE06": 0.36, "DD-r²SCAN": 0.41, "HISS": 0.54}, "doubts_on_the_cross_section": "The coupling along the line is very weak, as it is where symmetry forbids it, so other vibrations, or a band just past the edge, may carry the capture.", "direct_multiphonon_cross_section_at_300_K_cm²": {"HSE06": 6.5e-21, "DD-r²SCAN": 1.6e-20, "HISS": 3.3e-20}, "its_range_among_the_hybrids_in_decades": 0.7, "in_HSE06": {"coupling_eV_per_u½Å": 0.0001, "coupling_taken_at": "Pb_Cd(+2)", "Sommerfeld_factor_at_300_K": 0.038, "coefficient_at_300_K_cm³_per_s": 8.5e-14, "cross_section_cm²": {"150 K": 1e-21, "450 K": 1.2e-20}, "its_activation_energy_near_300_K_eV": 0.05}}, "agreement_between_methods": {"the_level_lies": {"in the gap's lower half": "HSE06, DD-r²SCAN and HISS", "outside the gap": "r²SCAN"}, "the_lower_barrier_on_the_curves_is": {"the hole's": "HSE06, DD-r²SCAN, HISS and r²SCAN"}, "the_electron's_capture_is": {"inverted": "HSE06, DD-r²SCAN, HISS and r²SCAN"}, "the_hole's_capture_is": {"not inverted": "HSE06, DD-r²SCAN, HISS and r²SCAN"}, "range_of_λ_among_the_hybrids_as_percent_of_its_mean": 17}, "atoms_in_HSE06": {"orbital_that_takes_the_carrier": "By Löwdin's projections at x = 0.5 and one k-point, which can make like atoms differ, it has 17% on Pb1 (mostly s), 16% on Te4 (mostly p), 16% on Te1 (mostly p), 16% on Te3 (mostly p) and 16% on Te2 (mostly p), and 5% on the half of the atoms that is furthest from the defect.", "bonds_and_near_distances_that_change_most_Å_from_+2_to_+1": ["Te1–Pb1 2.888 → 3.003", "Te3–Pb1 2.888 → 3.003", "Te2–Pb1 2.888 → 3.003", "Te4–Pb1 2.889 → 3.004", "Cd2–Te2 2.946 → 2.879", "Cd1–Te3 2.946 → 2.879"], "columns": "atom | place at x = 0, in Å from the defect's middle | move to x = 1, in Å | moments at x = 0 and 1, in μB | Bader charges likewise", "nearest_atoms": ["Pb1 | 0.00 0.00 0.00 | 0.00 0.00 0.00 | 0.00 0.07 | 0.68 0.72", "Te1 | 1.67 1.66 1.67 | 0.07 0.07 0.07 | 0.00 0.18 | -0.49 -0.57", "Te2 | -1.66 -1.67 1.67 | -0.07 -0.07 0.07 | 0.00 0.18 | -0.49 -0.57", "Te3 | 1.67 -1.67 -1.66 | 0.07 -0.07 -0.07 | 0.00 0.18 | -0.49 -0.57", "Te4 | -1.67 1.67 -1.67 | -0.06 0.06 -0.06 | 0.00 0.18 | -0.49 -0.57", "Cd1 | -0.08 -3.35 -3.34 | 0.04 0.01 0.01 | 0.00 0.01 | 0.62 0.62", "Cd2 | -3.34 -3.35 -0.08 | 0.01 0.01 0.04 | 0.00 0.01 | 0.62 0.62"]}, "curves_in_HSE06": {"columns": "x | Q in u½Å | the cell's energy in eV above its own minimum, of Pb_Cd(+2) | of Pb_Cd(+1). Brackets mark a point that the curve leaves out, as one charge's electrons are changing their state there or before it, and a dash one that wasn't obtained.", "points": ["-2.92 | -10.18 | 2.639 | –", "-2.24 | -7.82 | 1.433 | (2.909)", "-1.55 | -5.41 | 0.631 | 1.770", "-0.81 | -2.82 | 0.159 | 0.856", "0.00 | 0.00 | 0.000 | 0.250", "0.25 | 0.87 | 0.014 | 0.139", "0.50 | 1.75 | 0.053 | 0.061", "0.75 | 2.62 | 0.116 | 0.015", "1.00 | 3.49 | 0.201 | 0.000", "1.76 | 6.14 | (0.570) | 0.133", "2.63 | 9.17 | (1.063) | 0.586", "3.55 | 12.39 | – | 1.314", "4.94 | 17.23 | – | 2.886"]}, "host_crystal": {"primitive_cell_Å": ["3.2787 -3.2787 0.0000", "-3.2787 0.0000 -3.2787", "3.2787 3.2787 0.0000"], "supercell_matrix": [[-3, -6, -3], [-3, 0, 3], [-3, 0, -3]], "nearest_image_Å": 19.7, "means_over_directions_in_r²SCAN": {"optical_permittivity": 7.52, "static_permittivity": 10.7, "mean_longitudinal_optical_phonon_meV": 20}, "masses_of_one_band_and_valley_in_HSE06": {"electron": {"density_of_states": 0.097, "harmonic_mean": 0.097}, "hole": {"density_of_states": 0.79, "harmonic_mean": 0.22}}}, "notes_on_the_results": {"notes_with_values_in_HSE06_unless_they_name_another_method": ["In r²SCAN the level lies outside the gap, so one of the two charges would give up its carrier to a band."]}, "run_times": ["HSE06 relaxation and search for lower electronic states in our DFT code, 3 runs (216 atoms): 40 to 44 s each on one H100.", "HSE06 in our DFT code: both charges' relaxations, the points of both curves, and the searches for lower electronic states (216 atoms): 350 s on one H100.", "HSE06 relaxation of the perfect supercell, and band edges in the primitive cell, in our DFT code (216 atoms): 21 s on one H100.", "HSE06 electron–phonon couplings with the band edges in our DFT code (216 atoms): 295 s on one H100.", "DD-r²SCAN in our DFT code: both charges' relaxations, the points of both curves, and the searches for lower electronic states (216 atoms): 1,008 s on one H100.", "DD-r²SCAN relaxation of the perfect supercell, and band edges in the primitive cell, in our DFT code (216 atoms): 25 s on one H100.", "HISS in our DFT code: both charges' relaxations, the points of both curves, and the searches for lower electronic states (216 atoms): 423 s on one H100.", "HISS relaxation of the perfect supercell, and band edges in the primitive cell, in our DFT code (216 atoms): 27 s on one H100.", "r²SCAN in our DFT code: both charges' relaxations, the points of both curves, and the searches for lower electronic states (216 atoms): 6,879 s on 32 vCPUs (AMD EPYC 9755).", "r²SCAN relaxation of the perfect supercell, and band edges in the primitive cell, in our DFT code (216 atoms): 107 s on 32 vCPUs (Intel Xeon)."]}